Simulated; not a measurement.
{"subject": "Segregation of S in place of Sc to the Σ5 (310)[001] symmetric tilt boundary of Al3Sc (L12)", "series": ["Guests in place of Sc at the Σ5 (310)[001] symmetric tilt boundary of Al3Sc (L12), in which the guest changes", "S in place of Sc at the grain boundaries of Al3Sc (L12), in which the boundary changes"], "method": "Plane-wave PAW r²SCAN, at a cutoff of 330 eV, with no spin–orbit coupling, zero-point energy or entropy. The periodic cell has 176 sites and one guest for every 1.06 nm² of the boundary, 8.2 Å from its images. Its size is fixed, and its second boundary, whose atoms are held, is 14.6 Å away. The learned potential PET-MAD proposed forms at the boundary from 42 starts. r²SCAN relaxed 6 of those forms, mostly the likeliest to be lowest. The perfect crystal, in a cell of 108 sites, was searched likewise. Throughout, the perfect crystal included, the guest replaces one Sc atom. It may prefer another sort of site, which isn't compared here. A guest beside a vacancy wasn't tried, and a large one may lie lower there. Relaxations ran to 0.015 eV/Å, looser than the program's default, on 4 k-points with a Gaussian smearing of 0.25 eV. Each energy is a single point on 19 k-points, at a smearing of 0.15 eV, with a search for lower electronic states, extrapolated to no smearing. In those the program solves a few k-points and interpolates to the rest, which isn't its default, and the search's trials take a coarser mesh. The other cells' meshes are about as dense. The other methods are such single points on r²SCAN's lowest structures, scaled to their own volume of Al3Sc: PBEsol (300 eV, lengths × 0.9961) and RPBE (300 eV, lengths × 1.0128). Neighbours are an element's atoms up to 1.25 times as far as its nearest. A Bader charge is left out where the program warned that the basins are ill-defined. A segregation energy is a form's energy less that of the guest's lowest form in the perfect crystal, so a negative one means that the boundary binds it. Whether the guest would dissolve or precipitate isn't tested.", "known_errors": "In our tests on 6 cases in conducting compounds, twice the area moved the lowest segregation energy by 0.03 eV on average (3% of the mean size, and at most 0.05 eV), and the change in the work of separation by 0.02 eV on average (2% of the mean size, and at most 0.03 eV). Harder searches on other potentials found a form over 0.05 eV lower, in the bulk or at the boundary, in 1 of 20 random cases, and on the faces in 1 of 20. The wider cells were of NiAl, RuAl and TiN, the searches were in those, ZrN and TaN, and neither had a silicide or an antisite.", "lab_check": "Too few measurements could be compared to pass or fail our segregation energies in conducting compounds. Against the only one, a loosely measured free energy in NiAl, r²SCAN bound the guest too strongly, by 438% of the measured size.", "clean_boundary": {"method": "r²SCAN", "crystal": "L12", "sigma": 5, "disorientation_deg": 36.87, "energy_J_m2": 0.948, "excess_volume_A": 0.36, "work_of_separation_J_m2": 2.34, "roomiest_hole_radius_A": 2.33, "roomiest_hole_radius_in_the_bulk_A": 2.04, "repeat_in_coincidence_cells": 1, "found_by": "A search of 14,203 trials on interatomic potentials, ranked by the learned PET-MAD, varied the grains' slide, the boundary's number of atoms and its repeat, at the crystal's composition. r²SCAN relaxed the lowest candidates, and this is the lowest of those that ended soundly, or the simplest that ties with it."}, "in_the_perfect_crystal": [{"form": "in place of Sc", "r²SCAN": {"site_without_the_guest": {"neighbours": "12 Al at a mean 2.89 Å", "Voronoi_volume_A3": 17.1}, "guest_off_that_site_A": 1.25, "guest_to_neighbours_A": {"Al": [2.34, 2.35, 2.35, 2.35], "Sc": [2.81]}, "guest_Voronoi_volume_A3": 16.5, "largest_move_of_the_host_A": 0.17, "guest_Bader_charge_e": -2.08}}], "at_the_boundary": [{"form": "off its site, 2.5 Å from the plane, with one Sc site left empty 1.5 Å away", "such_places_per_nm2": 1.89, "r²SCAN": {"site_without_the_guest": {"neighbours": "11 Al at a mean 2.95 Å and 6 Sc at a mean 4.00 Å", "Voronoi_volume_A3": 19.0}, "guest_off_that_site_A": 1.53, "guest_to_neighbours_A": {"Al": [2.37, 2.38, 2.49], "Sc": [2.57, 2.7]}, "guest_Voronoi_volume_A3": 17.4, "largest_move_of_the_host_A": 0.24, "guest_Bader_charge_e": -1.88, "segregation_energy_eV": -1.74}}, {"form": "in place of Sc, 1.5 Å from the plane", "such_places_per_nm2": 1.89, "r²SCAN": {"site_without_the_guest": {"neighbours": "12 Al at a mean 3.08 Å and 4 Sc at a mean 3.75 Å", "Voronoi_volume_A3": 20.9}, "guest_off_that_site_A": 1.1, "guest_to_neighbours_A": {"Sc": [2.53, 2.7], "Al": [2.61, 2.61, 2.84, 2.84, 3.03, 3.04]}, "guest_Voronoi_volume_A3": 19.8, "largest_move_of_the_host_A": 0.11, "segregation_energy_eV": -1.68}}, {"form": "in place of Sc, 2.4 Å from the plane", "such_places_per_nm2": 1.89, "r²SCAN": {"site_without_the_guest": {"neighbours": "11 Al at a mean 2.87 Å and 6 Sc at a mean 3.97 Å", "Voronoi_volume_A3": 17.4}, "guest_off_that_site_A": 1.25, "guest_to_neighbours_A": {"Al": [2.35, 2.35, 2.39], "Sc": [2.49]}, "guest_Voronoi_volume_A3": 17.7, "largest_move_of_the_host_A": 0.2, "guest_Bader_charge_e": -1.83, "segregation_energy_eV": -1.55}}, {"form": "in place of Sc, 0.9 Å from the plane", "such_places_per_nm2": 1.89, "r²SCAN": {"site_without_the_guest": {"neighbours": "10 Al at a mean 2.88 Å and 6 Sc at a mean 3.87 Å", "Voronoi_volume_A3": 18.3}, "guest_off_that_site_A": 1.02, "guest_to_neighbours_A": {"Al": [2.29, 2.5, 2.84, 2.85], "Sc": [2.67, 2.68]}, "guest_Voronoi_volume_A3": 17.6, "largest_move_of_the_host_A": 0.16, "segregation_energy_eV": -1.35}}, {"form": "in place of Sc, 0.5 Å from the plane (the roomiest site)", "such_places_per_nm2": 1.89, "r²SCAN": {"site_without_the_guest": {"neighbours": "12 Al at a mean 3.08 Å and 5 Sc at a mean 3.83 Å", "Voronoi_volume_A3": 20.9}, "guest_off_that_site_A": 1.35, "guest_to_neighbours_A": {"Al": [2.38, 2.77, 2.78], "Sc": [2.59, 2.6]}, "guest_Voronoi_volume_A3": 20.0, "largest_move_of_the_host_A": 0.22, "segregation_energy_eV": -1.19}}, {"form": "in place of Sc, 2.1 Å from the plane (the tightest site)", "such_places_per_nm2": 1.89, "r²SCAN": {"site_without_the_guest": {"neighbours": "12 Al at a mean 2.91 Å", "Voronoi_volume_A3": 17.4}, "guest_off_that_site_A": 1.11, "guest_to_neighbours_A": {"Al": [2.27, 2.42, 2.42, 2.64, 2.83]}, "guest_Voronoi_volume_A3": 16.9, "largest_move_of_the_host_A": 0.39, "segregation_energy_eV": -0.07}}], "lowest_form": {"segregation_energy_eV": {"r²SCAN": -1.74, "PBEsol": -1.64, "RPBE": -1.52}, "agreement": "The methods agree on the sign. In r²SCAN, PBEsol and RPBE the boundary binds the guest. They span 0.22 eV, or 13% of the largest."}, "cohesion": {"method": "The cell is parted at the weakest cut that was found for the clean boundary (others may be as weak) by 13 Å of vacuum, with a dipole correction, and relaxed. The change in the work of separation is the guest's energy on the faces less that in its lowest form at the boundary (Rice and Wang's measure), so a positive one strengthens it and a negative one embrittles it. This is ideal brittle parting, with no plasticity, and it matters only as far as the guest gathers there. r²SCAN relaxed 6 of the potential's forms on the faces.", "lab_check": "Too few measurements could be compared to pass or fail our changes to cohesion in conducting compounds. r²SCAN had the right sign for 0 of 2 guests that mechanical tests find to strengthen NiAl's boundaries, or for 2 of 2 with the guest left where the cut finds it. No other compound was checked.", "with_the_guest_in_its_lowest_form_on_or_just_under_either_face": {"form": "1.7 Å beyond the outermost plane of a face that ends in Al and Sc, with one Sc site left empty 3.4 Å away", "r²SCAN": {"site_without_the_guest": {"neighbours": "8 Al at a mean 2.99 Å"}, "guest_off_that_site_A": 3.35, "guest_to_neighbours_A": {"Al": [2.2], "Sc": [2.41]}, "largest_move_of_the_host_A": 0.13, "change_in_work_function_eV": 0.88, "segregation_energy_eV": -3.78}, "change_in_work_of_separation_eV_per_guest": {"r²SCAN": -2.04, "PBEsol": -1.67, "RPBE": -2.01}, "at_this_coverage": {"r²SCAN": {"J_m2": -0.31, "percent_of_the_clean_work": -13.2}}, "agreement": "The methods agree on the sign. In r²SCAN, PBEsol and RPBE it lowers the work of separation of the boundary. They span 0.37 eV, or 18% of the largest."}, "with_the_guest_left_where_that_cut_finds_it": {"form": "1.7 Å beyond the outermost plane of a face that ends in Al and Sc, with one Sc site left empty on the other face", "r²SCAN": {"site_without_the_guest": {"neighbours": "8 Al at a mean 2.90 Å"}, "guest_to_neighbours_A": {"Al": [2.44, 2.44], "Sc": [2.45]}, "largest_move_of_the_host_A": 0.33, "guest_Bader_charge_e": -1.49, "change_in_work_function_eV": 0.35, "segregation_energy_eV": -2.98}, "change_in_work_of_separation_eV_per_guest": {"r²SCAN": -1.25, "PBEsol": -1.02, "RPBE": -1.28}, "at_this_coverage": {"r²SCAN": {"J_m2": -0.19, "percent_of_the_clean_work": -8.1}}, "agreement": "The methods agree on the sign. In r²SCAN, PBEsol and RPBE it lowers the work of this parting, which isn't the easiest. They span 0.26 eV, or 20% of the largest."}}, "structure": {"about": "The lowest form at the boundary, relaxed in r²SCAN, in Å, from the guest outwards. The boundary is normal to z.", "cell": [[8.173, 0.0, 0.0], [4.087, 12.923, 0.0], [0.0, 0.0, 29.149]], "atoms": "S 0.00 0.00 0.00; Al -2.28 0.54 -0.38; Al 2.28 0.54 -0.38; Al 0.00 -0.22 -2.48; Sc 0.00 1.45 2.12; Sc 0.00 2.42 -1.20; Al -1.98 -0.83 2.05; Al 1.99 -0.82 2.05; Al -2.03 -2.08 -1.78; Al 2.04 -2.08 -1.78; Al -2.07 3.17 0.68; Al 2.08 3.17 0.68; Al -1.94 -3.37 0.58; Al 1.94 -3.37 0.58; Al 0.01 -1.27 3.73; Al -2.03 1.76 -3.09; Al 2.04 1.76 -3.09; Al 0.00 -4.02 -1.12; Sc -4.08 -1.54 0.25; Sc 0.00 -2.75 -3.74; Sc 4.09 1.32 2.03; Al -4.08 -0.20 -2.43; Al -2.05 0.65 4.32; Al 2.06 0.65 4.32; Al -2.05 -0.81 -4.40; Al 2.06 -0.81 -4.40; Sc 4.09 2.49 -1.26; Al 0.00 4.95 0.21; Al -2.03 -3.32 3.14; Al 2.04 -3.32 3.14; Al -2.06 3.20 3.34; Al 2.07 3.20 3.34; Sc 0.00 1.15 -5.04; Al -2.03 4.40 -1.82; Al 2.03 4.40 -1.82; Al 0.00 3.73 -3.75; Al 0.00 2.46 4.97; Sc 0.00 -5.31 1.68; Al -4.08 -1.28 3.68; Al -4.08 -4.06 -1.09; Al -2.04 -4.67 -3.06; Al 2.05 -4.67 -3.07; Sc -4.08 -2.76 -3.74; Al -2.04 5.59 1.91; Al 2.05 5.59 1.91; Al 0.00 5.09 3.68; Al 0.01 -3.93 4.91; Al -2.03 -5.96 -0.46; Al 2.03 -5.96 -0.46; Al 0.01 -0.04 6.31; Sc -2.04 -1.98 5.70; Sc 2.06 -1.98 5.70; Al 4.09 5.00 0.19; Al 0.00 -1.44 -6.32; Sc 4.09 1.13 -5.02; Al 4.09 3.74 -3.77; Sc 0.00 6.32 -2.44; Al -2.04 3.08 -5.70; Al 2.05 3.08 -5.69; Sc -4.08 -5.28 1.67; Al 4.09 2.46 4.98; Al -2.04 -3.38 -5.67; Al 2.05 -3.38 -5.67; Al -2.04 0.49 -6.99; Al 2.05 0.49 -6.99; Al 0.00 -5.33 -5.02; Al -2.04 5.68 -4.39; Al 2.04 5.68 -4.39; Al -4.08 -3.92 4.88; Al -4.08 -0.05 6.33; Al 4.09 5.12 3.70; Al -2.04 4.46 5.72; Sc -2.04 1.87 7.01; Al 2.05 4.46 5.72; Sc 2.05 1.87 7.01; Sc -2.04 -5.89 4.41; Sc 2.05 -5.89 4.41; Al -4.08 -1.44 -6.33; Sc 4.09 6.30 -2.46; Al 0.00 2.43 -7.65; Al 0.00 -2.63 7.62; Sc 0.00 5.02 -6.34; Al -4.08 -5.33 -5.02; Al 0.00 3.82 7.62; Al -2.04 -0.70 8.28; Al 2.05 -0.70 8.28; Al -2.04 -4.57 6.96; Al 2.05 -4.57 6.96; Sc 0.01 -4.01 -7.59; Al -2.04 -2.10 -8.28; Al 2.05 -2.10 -8.28; Sc 0.00 -0.17 -8.91; Al 0.01 6.40 6.31; Al 4.09 2.42 -7.64; Al 0.01 1.24 8.94; Al -4.08 -2.63 7.62; Sc 4.09 5.02 -6.34; Al -2.04 -5.96 -6.98; Al 2.05 -5.96 -6.98; Al 4.09 3.82 7.62; Sc -4.08 -4.01 -7.60; Al -2.04 4.38 -8.28; Al 2.05 4.38 -8.28; Sc -4.08 -0.17 -8.92; Al 4.09 6.40 6.32; Al 4.09 1.24 8.93; Al -2.04 1.79 -9.70; Al 2.05 1.78 -9.70; Sc -2.04 5.76 8.25; Sc 2.05 5.76 8.25; Al -2.04 3.18 9.57; Al 0.01 -1.33 10.21; Al 2.05 3.18 9.57; Al 0.00 -5.21 8.90; Sc -2.04 -3.27 9.57; Sc 2.05 -3.27 9.57; Al 0.00 -2.81 -10.26; Sc 0.00 3.74 -10.18; Al -2.04 -4.61 -9.63; Al 2.05 -4.61 -9.63; Al 0.00 6.32 -8.88; Al -4.08 -1.33 10.21; Sc -2.04 0.60 10.88; Sc 2.05 0.60 10.88; Al -4.08 -5.21 8.90; Al -2.04 -0.85 -10.92; Al 2.05 -0.85 -10.92; Al -4.08 -2.81 -10.26; Al 0.01 5.12 10.19; Al 0.00 1.15 -11.47; Sc 4.09 3.74 -10.18; Al 4.09 6.32 -8.87; Al 0.01 2.54 11.53; Al 4.09 5.12 10.19; Al 0.01 -3.90 11.50; Al 4.09 1.15 -11.47; Al -2.04 5.67 -10.89; Al 2.05 5.67 -10.89; Al 0.00 -5.35 -11.26; Al -2.04 -5.86 10.83; Al 2.05 -5.86 10.83; Al 4.09 2.54 11.53; Al -2.04 -1.97 12.20; Al 2.05 -1.97 12.20; Al 0.00 -1.41 -12.51; Al -4.08 -3.90 11.50; Al 0.01 -0.07 12.82; Sc -2.04 4.50 12.13; Sc 2.05 4.50 12.13; Al -4.08 -5.35 -11.26; Sc -2.04 -3.54 -12.55; Sc 2.05 -3.54 -12.55; Al -4.08 -1.41 -12.51; Sc -2.04 3.17 -12.90; Sc 2.05 3.17 -12.90; Al -4.08 -0.08 12.82; Al 0.00 5.20 -12.67; Al -2.04 1.95 13.47; Al 2.05 1.95 13.47; Al 0.00 1.36 -14.01; Sc -2.04 -4.57 13.37; Sc 2.05 -4.57 13.37; Al 0.01 6.41 12.76; Al 4.09 5.20 -12.67; Al 0.01 -2.67 14.22; Sc -2.04 -0.63 -14.33; Sc 2.05 -0.63 -14.33; Al 0.00 3.87 14.10; Al 4.09 1.36 -14.01; Al 4.09 6.41 12.76; Al 0.00 -5.27 -13.91; Al -4.08 -2.67 14.22; Al 4.09 3.87 14.10; Al -4.08 -5.27 -13.91; Al -2.04 5.84 -14.37; Al 2.05 5.84 -14.37"}, "run_times": ["relaxations with the learned potential PET-MAD, which propose the guest's sites, 3 runs (108 to 176 atoms): 94 to 376 s each on 16 vCPUs (AMD EPYC).", "r²SCAN relaxation, 18 runs (108 to 176 atoms): 29 to 531 s each on 8 vCPUs (AMD EPYC, Intel Xeon).", "r²SCAN single point, with a search for lower electronic states, in the DFT code, 2 runs (108 atoms): 216 to 242 s each on 8 vCPUs (AMD EPYC).", "PBEsol stresses of the perfect crystal, for its lattice, in the DFT code (4 atoms): 5 s on 16 vCPUs (AMD EPYC).", "PBEsol single point, with a search for lower electronic states, in the DFT code, 2 runs (108 atoms): 84 to 96 s each on 8 vCPUs (AMD EPYC).", "RPBE stresses of the perfect crystal, for its lattice, in the DFT code (4 atoms): 5 s on 16 vCPUs (AMD EPYC).", "RPBE single point, with a search for lower electronic states, in the DFT code, 2 runs (108 atoms): 90 to 97 s each on 8 vCPUs (AMD EPYC).", "r²SCAN single point, with a search for lower electronic states, in the DFT code, 5 runs (176 atoms): 31 to 44 s each on one H200.", "r²SCAN single point, with a search for lower electronic states, in the DFT code, 6 runs (176 atoms): 478 to 632 s each on 16 vCPUs (AMD EPYC).", "PBEsol single point, with a search for lower electronic states, in the DFT code, 4 runs (176 atoms): 21 to 33 s each on one H200.", "PBEsol single point, with a search for lower electronic states, in the DFT code (176 atoms): 21 s on one H100.", "RPBE single point, with a search for lower electronic states, in the DFT code, 4 runs (176 atoms): 21 to 24 s each on one H200.", "RPBE single point, with a search for lower electronic states, in the DFT code (176 atoms): 24 s on one H100."]}